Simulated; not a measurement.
{"formula": "TiS3", "space_group": "P2_1/m", "property": "Raman spectrum", "method": {"name": "harmonic modes at Γ, from force constants by displacements in r²SCAN+rVV10, and Born charges and Raman tensors by perturbation theory in r²SCAN, with Placzek's formula for a powder's areas at 532 nm and 300 K, off resonance", "program": "The DFT code, with our own scripts for the modes, their symmetries and their areas", "known_error": "In our tests on 40 insulators, half of 110 measured Raman lines were met within 1.4%, and nine in ten within 7%."}, "notes": ["Strongest means of largest area. Widths aren't calculated, and a narrow line may stand taller."], "caution": "Some of these results are doubtful; see the notes after them.", "structure": {"cell": {"a": 4.996, "b": 3.403, "c": 8.818, "beta": 97.44}, "sites": [["Ti", "2e", 0.2155, 0.25, 0.3476], ["S", "2e", 0.0293, 0.25, 0.822], ["S", "2e", 0.6227, 0.25, 0.8254], ["S", "2e", 0.7381, 0.25, 0.4498]], "relaxed_in": "r²SCAN+rVV10", "starting_structure": "a measured one from the Crystallography Open Database"}, "values": {"lines_allowed_by_symmetry": 12, "strongest_line_cm-1": null, "strongest_line_percent_of_area": null, "strongest_line_efficiency_1e-9_per_cm_per_sr": null, "total_efficiency_1e-9_per_cm_per_sr": null, "lines": [{"frequency_cm-1": 87, "symmetry": "Ag", "area_percent_of_strongest": null, "kinetic_energy_and_motion": "S 88%; shifts S₂ groups"}, {"frequency_cm-1": 93, "symmetry": "Bg", "area_percent_of_strongest": null, "kinetic_energy_and_motion": "S 100%; turns S₂ groups"}, {"frequency_cm-1": 119, "symmetry": "Bg", "area_percent_of_strongest": null, "kinetic_energy_and_motion": "S 70%, Ti 30%; shifts S₂ groups"}, {"frequency_cm-1": 127, "symmetry": "Ag", "area_percent_of_strongest": null, "kinetic_energy_and_motion": "S 64%, Ti 36%; turns S₂ groups"}, {"frequency_cm-1": 178, "symmetry": "Ag", "area_percent_of_strongest": null, "kinetic_energy_and_motion": "S 71%, Ti 29%; shifts S₂ groups"}, {"frequency_cm-1": 223, "symmetry": "Bg", "area_percent_of_strongest": null, "kinetic_energy_and_motion": "S 98%"}, {"frequency_cm-1": 269, "symmetry": "Bg", "area_percent_of_strongest": null, "kinetic_energy_and_motion": "Ti 68%, S 32%; stretches Ti–S"}, {"frequency_cm-1": 298, "symmetry": "Ag", "area_percent_of_strongest": null, "kinetic_energy_and_motion": "S 95%"}, {"frequency_cm-1": 304, "symmetry": "Ag", "area_percent_of_strongest": null, "kinetic_energy_and_motion": "S 67%, Ti 33%; stretches Ti–S"}, {"frequency_cm-1": 308, "symmetry": "Ag", "area_percent_of_strongest": null, "kinetic_energy_and_motion": "S 68%, Ti 32%; stretches Ti–S"}, {"frequency_cm-1": 371, "symmetry": "Ag", "area_percent_of_strongest": null, "kinetic_energy_and_motion": "S 50%, Ti 50%; stretches Ti–S"}, {"frequency_cm-1": 569, "symmetry": "Ag", "area_percent_of_strongest": null, "kinetic_energy_and_motion": "S 98%; stretches S–S"}], "optical_modes_by_where_symmetry_allows_them": {"Raman": "8Ag + 4Bg", "infrared": "3Au + 6Bu"}, "mean_electronic_permittivity": 9.71}, "measured": ["The measured highest Raman-active phonon that isn't an LO mode is 556 cm⁻¹, at room temperature, by Raman spectroscopy, on whiskers (Wu et al., Nature Communications, 2016).", "A measured frequency includes anharmonicity, which a harmonic one leaves out, and a mode that the measurement doesn't see can lie higher."], "ground_state": {"method": "r²SCAN+rVV10", "program": "dft", "energy_above_hull_meV_per_atom": 0, "magnetic_order": "none"}, "notes_on_the_results": {"notes": ["In r²SCAN+rVV10 the least direct gap is only 0.51 eV, which is too small for us to rely on a response of third order. So the lines' areas are unsettled, and nothing that rests on them counts as a value.", "By the unsettled areas, the line of largest area, at 569 cm⁻¹ and of symmetry Ag, has an efficiency of 7259 × 10⁻⁹ per cm and steradian, and 18% of the area of all the lines. Together, they have 41293 in the same unit.", "The line at 371 cm⁻¹ is 96% as strong as the strongest, so a small error could make them change places.", "With a least direct gap of only 0.51 eV in r²SCAN+rVV10, the Raman strengths are rough, and in our test a gap of 1.2 eV gave ZnO the wrong strongest line. They grow fast as a gap narrows, so any error in the gap shows in them, and a laser of 2.33 eV that is near the real gap, or above it, gives other strengths, by resonance.", "A separate calculation of its harmonic spectrum, by frozen waves, found no imaginary mode at its own wavevectors.", "The remaining notes are on the crystal's structure and ground state.", "Learned potentials relaxed some other structures of this formula and put them higher, and DFT didn't calculate them, so one may still be lower.", "In r²SCAN+rVV10, a gap as narrow as this crystal's is often half the real one, or less."]}, "run_times": {"this_property": ["r²SCAN+rVV10 finite-difference Γ-point phonons with their ground state (8 atoms, 288 k-points): 68 s on 16 vCPUs (Intel Xeon).", "r²SCAN DFPT permittivity and Born charges with their ground state (8 atoms, 288 k-points, 990-point k-mesh for the density and further k-points of its own for the field's response): 2.0 min on 16 vCPUs (Intel Xeon).", "r²SCAN DFPT Raman tensors and χ⁽²⁾ with their ground state (8 atoms, 105 k-points, 1,512-point k-mesh for the density and further k-points of its own for the field's response): 4.5 min on 16 vCPUs (AMD EPYC).", "Together these used 2.0 vCPU-hours."]}}